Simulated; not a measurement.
{"material": "amorphous Ta₅₀Ti₂₆Hf₂₄ oxide", "family": "amorphous high-κ oxides", "design": {"base": "Ta", "second": "Ti", "second_percent": 26, "third": "Hf", "third_percent": 24, "fourth": null, "fourth_percent": 0, "nitrogen": 0}, "nominal_atomic_percent": {"Hf": 7.38, "O": 69.23, "Ta": 15.38, "Ti": 8.0}, "method": "One cell of this glass, which learned potentials quenched from the melt and DFT then relaxed. One cell's values scatter about the glass's. Springs kept the hot anions from pairing. So fast a quench leaves more disorder than a real glass has, and the composition may really crystallise or unmix. VASP then calculated the cells in r²SCAN+rVV10 at one k-point, without spin. A cell counts as relaxed if no force is over 0.15 eV/Å. A learned potential proposes how the ions follow a strain or a field, and directions in which it slides are pinned. That can leave one cell's modulus a fifth too high. The moduli are Voigt's averages, an upper bound. Neighbours are counted within 1.32 times the cation's usual distance to its three nearest anions, and their means are over the cations. The mean bond length averages each kind of bond's median. The formation energy is from the elements' crystals and molecules, whose runs had their own cutoff and k-meshes, with no correction. The electrons' responses are plain r²SCAN's. The spectrum is of independent electrons on a finer mesh, with the empty bands raised by HSE06's shift. Tauc's line is fitted where α is 30,000 to 200,000 per cm, and no gap is given where it ends well below the cells' lowest transitions. The index is at 633 nm, from ε∞ in a finite field, with that spectrum's dispersion.", "check_against_measurements": {"summary": "Against measurements on dense films and bulk glasses of oxides and oxynitrides, this method's mean error, and its root-mean-square error in a change, were: density 1% low and 5% (45 cases); Young's modulus 18% low and 21% (29 cases); index 1% high and 3% (34 cases); dielectric constant κ 3% low and 37% (76 cases); Tauc gap 13% low and 23% (31 cases, and 1 with no value). Over amorphous materials of all sorts, they were 1% high and 2% for 50 bond lengths, and 1% high and 13% for 53 coordination numbers. No formation energy or thermal conductivity was compared.", "properties": {"density": {"bar": "met", "least_change_taken_as_resolved": "12%"}, "Young's modulus": {"bar": "missed, with an error in a change of 21% (23% among films), against a bar of 11% and 64% for predicting no change", "least_change_taken_as_resolved": "26%"}, "refractive index": {"bar": "missed, with an error in a change of 4.1% among films, against a bar of 3.5% and 19% for predicting no change", "least_change_taken_as_resolved": "7%"}, "dielectric constant κ": {"bar": "missed, with an error in a change of 37% (45% among films), against a bar of 15% and 90% for predicting no change", "least_change_taken_as_resolved": "57%"}, "Tauc gap": {"bar": "missed, with an error in a change of 23%, against a bar of 9% and 39% for predicting no change", "least_change_taken_as_resolved": "26%"}, "mean bond length": {"bar": "missed, with an error in a change of 2.7% among films, against a bar of 2% and 22% for predicting no change", "least_change_taken_as_resolved": "4%"}, "mean coordination number": {"bar": "missed, with an error in a change of 13% (15% among films), against a bar of 10% and 69% for predicting no change", "least_change_taken_as_resolved": "17%"}}}, "atoms_in_the_cell": {"Hf": 7, "O": 72, "Ta": 16, "Ti": 9}, "density_g_per_cm3": 7.428, "youngs_modulus_gpa": 117.305, "mean_coordination": 6.125, "mean_bond_length_angstrom": 2.01, "formation_energy_ev_per_atom": -3.241, "static_dielectric_constant": 23.359, "refractive_index": 2.229, "tauc_gap_ev": 4.295, "bulk_modulus_gpa": 99.942, "shear_modulus_gpa": 44.966, "electronic_dielectric_constant": 4.75, "hse06_gap_between_levels_at_gamma_ev": 4.151, "failures": [], "structure_from_the_learned_potential": {"cubic_cell_side_angstrom": 10.954, "positions_angstrom": {"Hf": [[4.346, 2.823, 7.652], [5.013, 10.881, 1.419], [2.981, 0.512, 9.666], [0.416, 5.563, 5.838], [8.549, 3.142, 5.08], [1.557, 10.531, 1.605], [9.877, 0.203, 3.317]], "O": [[3.234, 0.665, 0.905], [3.85, 6.465, 7.33], [5.028, 4.504, 3.887], [3.078, 6.968, 1.586], [7.867, 5.779, 9.053], [0.799, 7.275, 9.301], [9.331, 8.091, 9.697], [6.296, 4.503, 1.453], [6.624, 2.158, 4.988], [9.097, 6.236, 6.984], [10.68, 9.932, 4.899], [8.198, 8.4, 5.645], [6.195, 1.552, 0.951], [9.278, 2.341, 0.633], [7.74, 3.677, 3.242], [5.085, 1.037, 3.269], [8.923, 9.301, 2.794], [9.697, 4.772, 5.033], [1.594, 1.552, 5.539], [10.111, 2.08, 4.419], [1.71, 7.092, 6.569], [4.813, 7.956, 4.822], [7.765, 7.052, 0.766], [8.028, 9.944, 7.645], [8.1, 3.428, 7.155], [8.693, 4.676, 1.168], [7.228, 3.478, 10.26], [6.541, 8.702, 9.081], [2.245, 9.591, 5.755], [5.631, 4.439, 7.763], [8.047, 6.787, 3.337], [1.295, 8.742, 0.238], [1.228, 0.105, 10.589], [2.558, 7.533, 4.169], [7.241, 5.28, 5.244], [3.253, 0.94, 7.637], [2.713, 4.193, 7.947], [8.056, 1.189, 2.724], [3.597, 2.522, 9.707], [7.595, 0.608, 9.688], [3.467, 9.703, 2.551], [8.491, 0.113, 4.998], [10.006, 10.489, 9.674], [0.44, 5.341, 7.815], [10.117, 5.18, 10.033], [1.48, 4.177, 5.044], [0.461, 6.106, 1.186], [1.87, 9.943, 8.513], [0.674, 3.085, 0.029], [4.066, 2.636, 5.733], [3.243, 7.547, 9.666], [10.466, 8.592, 7.523], [1.004, 0.811, 3.131], [6.006, 1.796, 8.04], [4.593, 8.963, 7.407], [0.202, 3.699, 2.567], [0.801, 9.048, 2.787], [4.532, 10.255, 10.118], [2.147, 5.28, 10.142], [5.164, 8.675, 0.949], [9.539, 2.065, 9.017], [2.915, 2.732, 3.233], [1.172, 1.86, 8.982], [7.591, 9.62, 0.539], [6.438, 7.097, 7.017], [6.277, 9.808, 2.942], [10.764, 0.22, 7.125], [10.484, 0.28, 1.275], [5.738, 6.986, 2.668], [10.618, 7.172, 4.714], [5.567, 6.419, 10.378], [6.043, 10.303, 5.747]], "Ta": [[8.157, 9.754, 9.701], [10.54, 4.472, 0.932], [4.005, 7.944, 2.925], [7.465, 8.468, 2.132], [6.732, 0.367, 4.36], [7.629, 2.342, 8.814], [7.614, 2.666, 1.464], [1.148, 2.665, 3.918], [1.665, 0.201, 6.755], [10.608, 1.376, 10.428], [9.957, 6.508, 8.752], [7.104, 5.398, 7.242], [3.519, 7.959, 6.185], [7.131, 5.547, 10.868], [4.906, 8.296, 10.061], [6.552, 5.308, 3.265]], "Ti": [[8.781, 6.834, 5.046], [6.506, 8.968, 6.972], [4.534, 2.682, 4.071], [2.321, 6.12, 8.294], [2.015, 3.444, 9.519], [0.507, 9.208, 9.489], [1.831, 6.908, 0.237], [0.916, 8.571, 4.439], [9.635, 9.823, 6.533]]}}, "structure_relaxed_by_dft": {"cubic_cell_side_angstrom": 10.859, "positions_angstrom": {"Hf": [[4.327, 2.754, 7.539], [5.001, 10.746, 1.364], [2.984, 0.497, 9.574], [0.449, 5.528, 5.774], [8.472, 3.121, 5.043], [1.575, 10.443, 1.592], [9.813, 0.189, 3.298]], "O": [[3.229, 0.651, 0.857], [3.83, 6.335, 7.231], [4.933, 4.532, 3.877], [3.048, 6.838, 1.628], [7.805, 5.746, 8.987], [0.781, 7.185, 9.268], [9.264, 8.031, 9.682], [6.154, 4.428, 1.436], [6.583, 2.145, 4.966], [9.01, 6.184, 6.917], [10.664, 9.919, 4.923], [8.122, 8.356, 5.623], [6.11, 1.547, 0.91], [9.232, 2.401, 0.623], [7.65, 3.625, 3.201], [5.057, 1.039, 3.217], [8.845, 9.222, 2.785], [9.641, 4.747, 4.964], [1.555, 1.584, 5.515], [10.033, 2.064, 4.376], [1.697, 7.08, 6.539], [4.809, 7.866, 4.772], [7.679, 7.015, 0.716], [7.954, 9.924, 7.611], [8.061, 3.423, 7.087], [8.543, 4.67, 1.165], [7.134, 3.447, 10.178], [6.545, 8.566, 8.988], [2.295, 9.53, 5.698], [5.61, 4.347, 7.78], [7.985, 6.715, 3.307], [1.322, 8.66, 0.271], [1.219, 0.068, 10.482], [2.543, 7.465, 4.154], [7.187, 5.203, 5.19], [3.26, 0.9, 7.541], [2.691, 4.116, 7.86], [7.97, 1.143, 2.695], [3.633, 2.483, 9.608], [7.526, 0.63, 9.656], [3.411, 9.657, 2.567], [8.426, 0.109, 4.99], [9.909, 10.402, 9.612], [0.446, 5.292, 7.746], [10.034, 5.091, 9.936], [1.556, 4.198, 4.961], [0.423, 6.054, 1.199], [1.858, 9.828, 8.423], [0.717, 3.043, 0.051], [4.009, 2.607, 5.621], [3.173, 7.467, 9.514], [10.349, 8.498, 7.487], [1.024, 0.818, 3.109], [5.989, 1.704, 7.879], [4.551, 8.833, 7.463], [0.157, 3.677, 2.559], [0.735, 9.004, 2.773], [4.583, 10.209, 9.976], [2.175, 5.216, 10.074], [4.963, 8.58, 0.9], [9.459, 2.062, 8.919], [2.874, 2.738, 3.086], [1.203, 1.82, 8.889], [7.375, 9.596, 0.562], [6.36, 7.021, 6.929], [6.155, 9.652, 2.946], [10.645, 0.249, 7.141], [10.398, 0.319, 1.262], [5.722, 6.934, 2.584], [10.532, 7.147, 4.691], [5.454, 6.367, 10.248], [5.949, 10.209, 5.717]], "Ta": [[8.075, 9.669, 9.65], [10.399, 4.407, 0.913], [4.006, 7.897, 2.877], [7.392, 8.368, 2.116], [6.663, 0.365, 4.321], [7.552, 2.316, 8.724], [7.522, 2.647, 1.432], [1.136, 2.663, 3.886], [1.638, 0.204, 6.701], [10.536, 1.375, 10.331], [9.858, 6.458, 8.68], [7.048, 5.335, 7.189], [3.514, 7.878, 6.14], [7.0, 5.484, 10.772], [4.829, 8.236, 9.864], [6.488, 5.248, 3.234]], "Ti": [[8.718, 6.786, 5.004], [6.484, 8.896, 6.916], [4.45, 2.689, 3.952], [2.311, 6.052, 8.231], [2.054, 3.404, 9.453], [0.503, 9.122, 9.437], [1.803, 6.816, 0.287], [0.947, 8.521, 4.412], [9.551, 9.774, 6.503]]}}, "run_times": ["melt and quench on the learned potential PET-MAD-S 1.6 (with VASP's single points, to correct its pressure), 6 runs (101 to 104 atoms): 5,387 to 11,452 s each on 4 vCPUs (AMD EPYC, Intel Xeon).", "r²SCAN+rVV10 relaxation in VASP, 6 runs (101 to 104 atoms): 2,094 to 12,176 s each on 16 vCPUs (AMD EPYC, Intel Xeon).", "r²SCAN response to a field in VASP, 4 runs (101 to 104 atoms): 1,312 to 2,455 s each on 16 vCPUs (AMD EPYC, Intel Xeon).", "r²SCAN+rVV10 force constants in VASP, 4 runs (101 to 104 atoms): 711 to 1,187 s each on 16 vCPUs (AMD EPYC, Intel Xeon).", "r²SCAN+rVV10 elastic constants in VASP, with no result: 1,483 s on 16 vCPUs (AMD EPYC).", "HSE06 levels in VASP, 4 runs (101 to 104 atoms): 214 to 372 s each on 16 vCPUs (AMD EPYC, Intel Xeon).", "r²SCAN optical spectrum in VASP, 4 runs (101 to 104 atoms): 605 to 977 s each on 16 vCPUs (AMD EPYC, Intel Xeon).", "r²SCAN response to a field in VASP (again, by damped steps, as the Born charges had missed their sum rule) (104 atoms): 4,274 s on 16 vCPUs (AMD EPYC).", "r²SCAN+rVV10 elastic constants in VASP, 4 runs (104 atoms): 941 to 1,856 s each on 16 vCPUs (AMD EPYC, Intel Xeon)."]}